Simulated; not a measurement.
{"formula": "GdTa7O19", "space_group": "P-6c2", "property": "band gap", "method": {"name": "HSE06, without phonons or spin–orbit coupling, but for the values that name the coupling", "program": "dft"}, "notes": ["That is with the moments along c, and is only an estimate, since a magnet's band edges may be other states in the two methods.", "The remaining notes are on the crystal's structure and ground state.", "r²SCAN can choose the wrong magnetic order, or give one to a crystal that really has none."], "caution": "The crystal's structure or ground state is in some doubt; see the notes after the results.", "values": {"band_gap_eV": 4.8, "gap_type": "direct", "valence_top_at": "K", "conduction_bottom_at": "K", "least_direct_gap_eV": 4.8, "band_gap_with_spin_orbit_eV": 4.64}, "structure": {"cell": {"a": 6.219, "c": 19.933}, "sites": [["Gd", "2a", 0, 0, 0], ["Ta", "2c", "1/3", "2/3", 0], ["Ta", "12l", 0.0268, 0.3338, 0.1559], ["O", "4g", 0, 0, 0.1315], ["O", "4h", "1/3", "2/3", 0.1669], ["O", "6k", 0.044, 0.2899, 0.25], ["O", "12l", 0.0969, 0.3809, 0.0563], ["O", "12l", 0.4205, 0.0871, 0.6534]], "relaxed_in": "r²SCAN", "starting_structure": "a calculated one from the Materials Project"}, "ground_state": {"method": "r²SCAN", "program": "dft", "energy_above_hull_meV_per_atom": 0, "band_gap_eV": 3.74, "band_gap_with_spin_orbit_eV": 3.59, "magnetic_order": "ferromagnetic", "kind_of_order_is_decided_in_this_method": false}, "notes_on_the_results": {"notes": ["Both edges belong to the minority spin.", "The gap with spin–orbit coupling is HSE06's, less the 0.16 eV that the coupling takes from the gap in r²SCAN on this structure.", "The remaining notes are on the crystal's structure and ground state.", "The magnetic order is undecided, since the lowest states are too close to rank with confidence.", "The ground state's band edges weren't searched for again with spin–orbit coupling, so its gap with that may be too wide."], "on_the_method": {"known_error": "In our tests on 35 oxides of early transition metals to which it gave over 4 eV, HSE06's gap was always wider than the measured one, mostly an edge of absorption, by 1.0 eV on average."}}, "run_times": {"this_property": ["HSE06 single point with band energies (54 atoms, 9 k-points, bands at 4 k-points, spin-polarised): 80 s on 32 vCPUs (AMD EPYC)."]}}